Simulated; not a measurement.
{"formula": "Ba2ScO3F", "space_group": "I4mm", "property": "point defect", "of": {"defect": "Ba vacancy", "site": ["Ba", "2a", 0, 0, 0]}, "method": {"name": "DD-RSH-CAM supercell at one k-point, with the atoms held where r²SCAN left them after a search in PBEsol, and corrected for its size", "program": "VASP 6.6.1, with our DFT code for the band gap and the permittivities, and pydefect 0.10.1 for the correction"}, "notes": ["At a charge of 0 or above, the vacancy's holes can bond the anions around it in many ways. So further starting structures brought those anions together, or moved one towards the empty site. The most promising new structures, if any, were also relaxed in r²SCAN, and count where it finds them clearly lower. A still lower one isn't ruled out.", "Only the nearest neighbours are listed, so longer bonds may be left out.", "In our tests on nine oxides of Zn, Cd or main-group metals, DD-RSH-CAM's gap was always wider than the measured one, by 0.7 eV on average. So this gap may be too wide, and levels may lie nearer one edge or both than is given.", "The remaining notes are on the crystal's structure and ground state.", "The gap in r²SCAN is typically 20 to 30% too narrow, by our tests."], "caution": "Some of these results are doubtful; see the notes after them.", "structure": {"cell": {"a": 4.148, "c": 13.523}, "sites": [["Ba", "2a", 0, 0, 0], ["Ba", "2a", 0, 0, 0.275], ["Sc", "2a", 0, 0, 0.6258], ["O", "2a", 0, 0, 0.4764], ["O", "4b", 0, 0.5, 0.1447], ["F", "2a", 0, 0, 0.8036]], "relaxed_in": "r²SCAN", "starting_structure": "a calculated one from the Materials Project"}, "values": {"host_band_gap_eV": 6.5, "stable_charges": null, "transition_levels": [{"charges": "+2/-1", "above_valence_band_eV": null, "below_conduction_band_eV": null}, {"charges": "-1/-2", "above_valence_band_eV": 2.06, "below_conduction_band_eV": 4.45}]}, "ground_state": {"method": "r²SCAN", "program": "our DFT code", "energy_above_hull_meV_per_atom": 0, "magnetic_order": "none"}, "notes_on_the_results": {"notes": ["Charges from +2 to −2 were calculated, in a supercell of 63 atoms whose images lie 11.1 Å apart. There, at one mean-value k-point, away from Γ, VASP relaxed 32 defect structures with PBEsol, and then, with r²SCAN, the best at each charge that the defect held. A relaxation stops, often at its first step in the second functional, once it is predicted to gain under 4 meV more in the first or 8 meV in the second, and that gain is counted. One that runs out of steps may have up to 50 meV left. The size correction (after Kumagai and Oba) uses a static permittivity of 12 to 21 by axis. Of two sites it is on the one that is lowest at a charge of −2, by 0.21 eV in PBEsol. Its other charges were started only there, and on another site its levels may differ.", "VASP then ran DD-RSH-CAM on five of the defect's structures and on the perfect cell, with the atoms held. Those are the states that were stable in r²SCAN or might become so, and the hybrid hasn't tested any other charge. The valence-band top is the perfect cell's highest level, moved by r²SCAN's step from its k-point to the true top, and the gap of 6.5 eV is DD-RSH-CAM's by our DFT code. DD-RSH-CAM's share of exact exchange falls from 100% at short range to 27% at long range, which is the inverse of the crystal's electronic permittivity, and is half way between at 0.3 Å.", "As the Fermi level rises through the gap, the defect's charge seems to go from +2 to −1, then −2. (+2/−1) isn't settled: at a charge of +1, its electron might trap itself in so polar a crystal, and no distortion that would trap it was calculated. Whatever that state's energy, the charges +2 and 0 cross 1.35 eV above the valence-band top and 5.16 eV below the conduction-band bottom. The charge of −1 may not be stable at all, since the state at a charge of +1 may lie lower. (−1/−2) lies 2.06 eV above the valence-band top and 4.45 eV below the conduction-band bottom.", "Counting from the valence-band top, the study from r²SCAN's energies, in HSE06's gap of 5.0 eV, has (+2/−1) unsettled at 0.25 eV; (−1/−2) at 0.95 eV. That puts (−1/−2) 4.09 eV below HSE06's conduction-band bottom. That study's energy at a charge of −1 isn't plain r²SCAN's, whose self-interaction tends to spread a carrier. The trapped hole's energy is taken from its orbital, as calculated in the same structure without that carrier.", "At a charge of −2, its nearest F (at first 2.66 Å away) moves about 0.1 Å outwards, and its 8 nearest O (at first 2.85 to 2.95 Å away) move by up to 0.3 Å outwards. At a charge of −1, with one unpaired electron and 88% of the atoms' spin on one O, its nearest F (at first 2.66 Å away) moves about 0.1 Å outwards, and its 8 nearest O (at first 2.85 to 2.95 Å away) move by 0.1 to 0.3 Å outwards. At a charge of +2, one O atom nearby moves 2.0 Å towards the site, and then has 2 O at 1.47 to 1.50 Å.", "At a charge of +2, DD-RSH-CAM leaves a force of 1.7 eV/Å, net of any in the perfect cell, on an atom, so that state might gain up to some tenths of an eV by relaxing. With self-interaction taken out, the study in r²SCAN traps a hole 0.95 eV from the valence-band top, at a charge of −1. Methods can differ by half an eV or more on such a carrier, even on one structure.", "These further numbers aren't settled. By DD-RSH-CAM's own states, at +2, 0, −1 and −2, (+2/−1) lies 1.34 eV above the valence-band top.", "The study in r²SCAN has these doubts, which the hybrid hasn't tested. With the Fermi level at the valence-band top, Sc on Ba's site and a distant vacancy of Sc together cost 0.8 eV less, so there this vacancy may turn into such a pair.", "Another form of this crystal is 4 meV per atom lower, so this one may be unstable to a distortion that this supercell can't hold."], "on_the_method": {"known_error": "This sort of defect wasn't checked systematically, but donors' levels deeper than 0.1 eV were 0.4 eV from measured ones on average, and anion vacancies' 0.2 eV."}}, "run_times": {"this_property": ["Our DFT code, r²SCAN DFPT permittivity and Born charges with their ground state (7 atoms, 72 k-points, further k-points of its own for the field's response): 20 s on 4 vCPUs (AMD EPYC).", "Our DFT code, RPA@r²SCAN dielectric matrix at one q-point with its ground state (7 atoms, 9 k-points, 1,044 empty bands, 150 eV screening cutoff): 22 s on 16 vCPUs (Intel Xeon).", "Our DFT code, DD-RSH-CAM single point (7 atoms, 75 k-points): 10 s on 16 vCPUs (AMD EPYC).", "Our DFT code, DD-RSH-CAM's screened stand-in single point with band energies (7 atoms, 75 k-points, bands at 2 k-points): 32 s on 16 vCPUs (Intel Xeon).", "Our DFT code, r²SCAN single point (7 atoms, 72 k-points): 5 s on 4 vCPUs (Intel Xeon).", "Our DFT code, HSE06 single point with band energies (7 atoms, 75 k-points, bands at 2 k-points): 17 s on 16 vCPUs (Intel Xeon).", "Our DFT code, r²SCAN single point with band energies (7 atoms, 147 k-points, bands at 4 k-points): 5 s on 4 vCPUs (Intel Xeon).", "Our DFT code, r²SCAN DFPT Γ-point phonons, permittivity and Born charges with their ground state (7 atoms, 72 k-points, further k-points of its own for the field's response): 31 s on 4 vCPUs (AMD EPYC).", "pydefect, finite-size charge corrections, 43 runs: 1 to 4 s each on 4 vCPUs, summing to 98 s.", "Its runs, timed or not, include those on the perfect crystal, and the semilocal search for the defect's structures."]}}